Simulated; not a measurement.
{"formula": "Mg3InGa2", "space_group": "P4/mmm", "property": "plasma frequency and Fermi velocity", "method": {"name": "r²SCAN", "program": "The DFT code and BoltzTraP2 26.3.1", "known_error": "In our tests on 28 metals, its plasma frequencies missed the measured ones by 13% in the median and were mostly too high, most of all in the magnets Fe and FeSn, at 1.7 and 2.6 times the measured."}, "notes": ["BoltzTraP2 interpolated the bands from 7436 irreducible k-points. The sums over the Fermi surface are at 300 K, without spin–orbit coupling. The plasma frequency is Drude's, unscreened. All electrons are taken to have one mean free path λ, which isn't calculated. Correlations that make electrons heavier are left out."], "structure": {"cell": {"a": 3.116, "c": 12.32}, "sites": [["Mg", "1a", 0, 0, 0], ["Mg", "2g", 0, 0, 0.3129], ["In", "1d", 0.5, 0.5, 0.5], ["Ga", "2h", 0.5, 0.5, 0.158]], "relaxed_in": "r²SCAN", "starting_structure": "a calculated one from the Alexandria database"}, "values": {"plasma_frequency_eV": 9.33, "rms_fermi_velocity_1e5_m_per_s": 13.8, "resistivity_times_mean_free_path_1e-16_ohm_m2": 8.16, "lowest_plasma_frequency_eV": 8.78, "highest_plasma_frequency_eV": 9.59, "resistivity_times_mean_free_path_along_best_axis_1e-16_ohm_m2": 7.87, "resistivity_times_mean_free_path_along_worst_axis_1e-16_ohm_m2": 8.81}, "ground_state": {"method": "r²SCAN", "program": "dft", "energy_above_hull_meV_per_atom": 33, "magnetic_order": "none"}, "notes_on_the_results": {"notes": ["The plasma frequency is 9.59 eV in the ab plane and 8.78 along c, with a root mean square of 9.33. On their own k-mesh, these sums have 0.35 states per eV and atom at the Fermi level.", "The resistivity times λ is 7.87 × 10⁻¹⁶ Ω m² in the ab plane and 8.81 along c, with a harmonic mean of 8.16."]}, "run_times": {"this_property": ["r²SCAN single point with band energies, 2 runs (6 atoms, 392 k-points): 12 s (bands at 84 k-points) and 14 s (bands at 180 k-points) on 4 vCPUs (AMD EPYC).", "r²SCAN single point with band energies, 11 runs (6 atoms, 392 k-points): from 9 s (bands at 408 k-points) to 24 s (bands at 2,736 k-points) on 16 vCPUs (AMD EPYC), summing to 2.6 min.", "BoltzTraP2, band interpolation and Boltzmann transport, 5 runs (6 atoms, 5 bands): from 14 s (180 irreducible k-points) to 93 s (2,736 irreducible k-points) on 4 vCPUs (AMD EPYC), summing to 2.8 min.", "BoltzTraP2, band interpolation and Boltzmann transport (6 atoms, 5 bands, 7,436 irreducible k-points): 8.2 min on 32 vCPUs (AMD EPYC).", "Together these used 5.3 vCPU-hours."]}}